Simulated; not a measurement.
{"formula": "BaSbO(BO3)", "space_group": "Pnma", "property": "refractive index and optical absorption", "method": {"name": "r²SCAN by independent particles, moved to HSE06's gap, without excitons, local fields, phonons or spin–orbit coupling", "program": "dft", "known_error": "In our tests on 54 crystals with direct gaps over 1.2 eV, it missed the refractive index measured below the gap by 3% on average, while Abbe numbers were about a quarter too high, and absorption near the edge was often only half the measured."}, "notes": ["If p, d or f levels of Sb form a band edge, spin–orbit coupling mixes them, which can brighten a weak or forbidden transition, though not one that parity forbids.", "Coordinates of k are in the reciprocal axes of the conventional cell.", "The remaining notes are on the crystal's structure and ground state.", "The gap in r²SCAN is typically 20 to 30% too narrow, by our tests."], "structure": {"cell": {"a": 8.662, "b": 5.076, "c": 9.824}, "sites": [["Ba", "4c", 0.0063, 0.25, 0.1883], ["Sb", "4c", 0.1964, 0.25, 0.5523], ["B", "4c", 0.298, 0.25, 0.9511], ["O", "4c", 0.3036, 0.25, 0.0908], ["O", "4c", 0.4132, 0.25, 0.5802], ["O", "8d", 0.2061, 0.5101, 0.3856]], "relaxed_in": "r²SCAN", "starting_structure": "a guess, made by putting other elements into another crystal's structure, and relaxing or resizing it with learned potentials"}, "values": {"refractive_index_at_long_wavelengths": 1.91, "electronic_permittivity": 3.64, "refractive_index_at_589_nm": 1.95, "refractive_index_at_589_nm_by_polarisation": {"along a": 1.9, "along b": 2.05, "along c": 1.91}, "birefringence_at_long_wavelengths": 0.135, "birefringence_at_589_nm": 0.155, "abbe_number": 29, "onset_of_direct_absorption_at_1_per_μm_eV": 5.0, "onset_above_band_gap_eV": 0.17, "onset_of_direct_absorption_at_10_per_μm_eV": 5.07, "direct_absorption_at_589_nm_per_μm": 0, "efficiency_of_an_ideal_solar_cell_0.5_μm_thick_by_direct_absorption_percent": 0.0}, "ground_state": {"method": "r²SCAN", "program": "dft", "energy_above_hull_meV_per_atom": 0, "magnetic_order": "none"}, "notes_on_the_results": {"notes": ["Every transition is moved up by 0.71 eV, which makes the least direct gap 4.99 eV, as in HSE06. The band gap in HSE06 is 4.83 eV, and without phonons nothing is absorbed between the two.", "The transition across r²SCAN's least direct gap, at the zone-boundary point k = (0, 0.5, 0.5), is weak: its Kane energy 2|p|²/m is 0.18 eV, as a mean over polarisations (0.53 along a, 0.00 along b and 0.00 along c). Several states lie at each end, and the Kane energy is summed over those at one end. The first transition at that point whose mean Kane energy is 1 eV or more lies 0.10 eV higher. But absorption is strong just above that gap, so the transition across the least direct gap doesn't describe the edge.", "The polarisations' onsets lie close together: their spread, from where one reaches 1 per μm to where all do, is 0.06 eV.", "Up to 12 eV, the mean ε₂, smoothed, has peaks of 3.2 at 5.5 eV, 4.1 at 7.1 eV, 3.5 at 8.1 eV and 4.2 at 9.6 eV.", "The onsets share the error of HSE06's gap. In our tests on crystals other than halides to which it gave 4 to 6 eV, HSE06 missed 14 measured band gaps by 0.4 eV on average, nearly always too narrow, and 28 edges of absorption by as much, either way."]}, "run_times": {"this_property": ["HSE06 single point with band energies (28 atoms, 18 k-points, bands at 9 k-points): 46 s on 16 vCPUs (AMD EPYC).", "r²SCAN single point with independent-particle optics, 2 runs (28 atoms, 54 k-points): 47 s (1 k-point for the optics, 71 empty bands) and 26 min (110 empty bands) on 4 vCPUs (AMD EPYC).", "Together these used 2.0 vCPU-hours."]}}